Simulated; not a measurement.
{"formula": "Mg2ZnSnF8", "space_group": "Cmmm", "property": "electric field gradients and quadrupole couplings", "method": {"name": "r²SCAN", "program": "dft", "known_error": "In our tests on 74 crystals, 83 quadrupole couplings of various elements lay typically 10% from the measured ones, and within 25% four times in five, though small ones can be far off."}, "notes": ["The gradients are for atoms at rest. Vzz is the tensor's principal value of largest size. A coupling is the size of eQVzz/h, for the isotope's tabulated quadrupole moment Q (Stone, IAEA, INDC(NDS)-0833, 2021). A site's number counts its element's sites in the structure's order.", "Spin–orbit coupling is left out, which can move the gradients at and beside Sn. In our tests it moved some heavy elements' by next to nothing, and Bi's in Bi₂Se₃ by over half.", "The remaining notes are on the crystal's structure and ground state.", "The gap of a halide in r²SCAN is typically 25 to 35% too narrow, by our tests."], "caution": "Some of these results are doubtful; see the notes after them.", "structure": {"cell": {"a": 6.832, "b": 6.98, "c": 6.494}, "sites": [["Mg", "4k", 0, 0, 0.2362], ["Zn", "2b", 0.5, 0, 0], ["Sn", "2c", 0.5, 0, 0.5], ["F", "4i", 0, 0.1946, 0], ["F", "4j", 0, 0.1689, 0.5], ["F", "8o", 0.2877, 0, 0.216]], "relaxed_in": "r²SCAN", "starting_structure": "a calculated one from the Alexandria database"}, "values": {"sites": {"Mg": {"Vzz_1e21_V_per_m2": 1.26, "asymmetry": 0.53, "isotope": "25Mg", "quadrupole_coupling_size_MHz": 6.07, "highest_NQR_line_MHz": 1.73}, "Zn": {"Vzz_1e21_V_per_m2": 2.28, "asymmetry": 0.87, "Vzz_axis": "along b (towards a neighbouring F)", "isotope": "67Zn", "quadrupole_coupling_size_MHz": 6.73, "highest_NQR_line_MHz": 1.82}, "Sn": {"Vzz_1e21_V_per_m2": 4.6, "asymmetry": 0.2}, "F1": {"Vzz_1e21_V_per_m2": -7.06, "asymmetry": 0.56}, "F2": {"Vzz_1e21_V_per_m2": -3.6, "asymmetry": 0.82}, "F3": {"Vzz_1e21_V_per_m2": 6.16, "asymmetry": 0.86}}}, "ground_state": {"method": "r²SCAN", "program": "dft", "energy_above_hull_meV_per_atom": 103, "magnetic_order": "none"}, "notes_on_the_results": {"notes": ["Where the asymmetry is near 1, Vzz's sign and axis say little."]}, "run_times": {"this_property": ["r²SCAN single point with electric field gradients (12 atoms, 256 k-points): 10 s on 4 vCPUs (AMD EPYC)."]}}